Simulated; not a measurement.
{"formula": "CeSn3", "space_group": "Pm-3m", "property": "the elastic constants, and the bulk, shear and Young's moduli, in a hybrid", "method": {"name": "small strains in a hybrid, starting from the crystal as relaxed in r²SCAN0", "program": "dft", "run_in": "r²SCAN0", "in_general": "The crystal is strained slightly along each independent direction, in the hybrid that relaxed it and its own magnetic order. Each cell's atoms are relaxed on a coarse k-mesh, and r²SCAN's change of stress on a fine one corrects for that, except in a magnetic or correlated insulator, or where a strain nearly closes r²SCAN's gap. The moduli are Hill's means at 0 K. The DFT code relaxes the crystal and each strained cell's atoms, and gives the stresses. Our own scripts combine them and fit the constants."}, "caution": "Some of these results are doubtful; see the notes after them.", "values": {"bulk_modulus_in_GPa": null, "shear_modulus_in_GPa": null, "Young's_modulus_in_GPa": null}, "structure": {"cell": {"a": 4.741}, "sites": [["Ce", "1a", 0, 0, 0], ["Sn", "3c", 0, 0.5, 0.5]], "relaxed_in": "r²SCAN0", "starting_structure": "a measured one from the Crystallography Open Database"}, "notes_on_the_results": {"notes": ["There are no reliable elastic constants in r²SCAN0. A strained cell lies 205.8 meV per atom lower than it would if its stress were linear in the strain, so the stresses give no reliable elastic constants. That can happen where a strain lets an open shell's orbitals or spins settle into another state, or where the crystal is near an instability.", "A linear fit to the stresses all the same gives, in GPa, C₁₁ = 84.0, C₁₂ = 58.4, C₄₄ = 29.9 (atoms relaxed under strains of about 2%, averaged over magnetic domains). Hill's mean of those gives a bulk modulus of 66.9 GPa and a shear modulus of 21.3 GPa. These numbers may be far off, and don't count as results."]}, "run_times": {"this_calculation": ["r²SCAN relaxation in a fixed cell for the elastic constants, 5 runs (8 atoms, 1,500 k-points, spin-polarised, 1 step): 1.9 to 5.7 min each on 16 vCPUs, summing to 18 min.", "r²SCAN0 relaxation in a fixed cell for the elastic constants, 5 runs (8 atoms, 54 k-points, spin-polarised, 1 step): 2.7 to 13 min each on 16 vCPUs, summing to 37 min.", "r²SCAN single point for the elastic constants, 9 runs (8 atoms, spin-polarised): from 1.9 min to 5.7 min (both of those: 108 k-points) on 4 vCPUs (Intel Xeon), summing to 31 min.", "r²SCAN single point for the elastic constants, 5 runs (8 atoms, 1,500 k-points, spin-polarised): 70 s to 8.5 min each on 16 vCPUs, summing to 22 min.", "r²SCAN0 single point for the elastic constants, 4 runs (8 atoms, 108 k-points, spin-polarised): 6.5 to 66 min each on 16 vCPUs (Intel Xeon), summing to 2.2 h.", "Together these used 58 vCPU-hours."]}}